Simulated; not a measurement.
{"formula": "CaAl2Te4", "space_group": "P4/nbm", "property": "quasiparticle band gap", "method": {"name": "G₀W₀ from r²SCAN, without phonons or spin–orbit coupling, but for the values that name the coupling", "program": "dft", "known_error": "In our tests on 16 semiconductors with heavy atoms, none an oxide, G₀W₀ from r²SCAN missed the measured band gap by 0.2 eV on average without spin–orbit coupling, and by 0.13 with it."}, "notes": ["For the gap with spin–orbit coupling, each band edge is moved as the coupling moves it in r²SCAN.", "The DFT code gives the quasiparticle levels, and our own scripts extrapolate them in plane waves and k-points and interpolate them onto a denser mesh of k-points.", "Coordinates of k are in the reciprocal axes of the conventional cell."], "values": {"band_gap_eV": 2.53, "gap_type": "indirect", "valence_top_at": "near k = (0.25, 0.25, 0)", "conduction_bottom_at": "Γ", "least_direct_gap_eV": 2.59, "least_direct_gap_at": "Γ", "numerical_error_eV": 0.06, "quasiparticle_weight_at_valence_top": 0.78, "quasiparticle_weight_at_conduction_bottom": 0.79, "gap_between_the_same_states_in_r²SCAN_eV": 1.71, "gap_between_the_same_states_with_bare_exchange_eV": 7.0, "band_gap_with_spin_orbit_eV": 2.39, "gap_type_with_spin_orbit": "direct, or nearly so", "valence_top_with_spin_orbit_at": "Γ", "least_direct_gap_with_spin_orbit_eV": 2.39}, "structure": {"origin_choice": 2, "cell": {"a": 8.08, "c": 6.703}, "sites": [["Ca", "2a", 0.25, 0.25, 0], ["Al", "2c", 0.75, 0.25, 0], ["Al", "2d", 0.75, 0.25, 0.5], ["Te", "8m", 0.0725, 0.9275, 0.2474]], "relaxed_in": "r²SCAN+rVV10", "starting_structure": "a calculated one, made by putting other elements into a structure from the Materials Project or the Crystallography Open Database and relaxing it with the learned potential PET-OMat"}, "ground_state": {"method": "r²SCAN+rVV10", "program": "dft", "energy_above_hull_meV_per_atom": 7, "band_gap_eV": 1.69, "band_gap_with_spin_orbit_eV": 1.57, "magnetic_order": "none"}, "notes_on_the_results": {"notes": ["G₀W₀ starts from r²SCAN without rVV10, whose gap on this structure is 1.71 eV.", "At their nearest, the two edges' k-points lie 0.27 Å⁻¹ apart.", "On 16 k-points, with the screening and the empty bands cut off at 100 eV, G₀W₀'s gap is an unconverged 2.43 eV. Extrapolating the mesh, from 8 and 16 points, changes that by 0.00 eV. Extrapolating the basis, by runs with harder PAW files and cutoffs of up to 260 eV on a coarser mesh, and by a remainder that is fitted to higher cutoffs in small cells, changes it by +0.10 eV. An edge lies between the mesh's points, where the correction is interpolated. The numerical error is about ±0.06 eV, mostly from the basis."]}, "run_times": {"this_property": ["G₀W₀@r²SCAN quasiparticle energies with their ground state, 3 runs (14 atoms): from 33 s (2 k-points, 1,074 bands, 100 eV screening cutoff) to 95 s (2 k-points, 1,165 bands, 105 eV screening cutoff) on 4 vCPUs (Intel Xeon), summing to 3.6 min.", "G₀W₀@r²SCAN quasiparticle energies with their ground state, 2 runs (14 atoms): 37 s (2 k-points, 2,202 bands, 165 eV screening cutoff) and 61 s (16 k-points, 1,074 bands, 100 eV screening cutoff) on 16 vCPUs (Intel Xeon).", "G₀W₀@r²SCAN quasiparticle energies with their ground state (14 atoms, 2 k-points, 4,262 bands, 260 eV screening cutoff): 92 s on 60 vCPUs (Intel Xeon).", "r²SCAN+rVV10 single point with band energies, 2 runs (14 atoms, 24 k-points): 14 s (bands at 1 k-point) and 15 s (bands at 2 k-points) on 4 vCPUs (Intel Xeon).", "r²SCAN single point, 2 runs (14 atoms): 10 s (24 k-points) and 15 s (96 k-points) on 4 vCPUs (AMD EPYC).", "r²SCAN single point with band energies (14 atoms, 24 k-points, bands at 53 k-points): 12 s on 16 vCPUs (AMD EPYC).", "r²SCAN single point with band energies (14 atoms, 24 k-points, bands at 28 k-points): 20 s on 4 vCPUs (AMD EPYC).", "r²SCAN+SOC single point with band energies (14 atoms, 24 k-points, with a search for the band edges over many further k-points): 28 s on 16 vCPUs (Intel Xeon).", "r²SCAN single point with band energies (14 atoms, 24 k-points, bands at 1 k-point): 13 s on 4 vCPUs (Intel Xeon).", "Together these used 2.5 vCPU-hours."]}}